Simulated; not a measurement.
{"formula": "Sr(SCN)2", "space_group": "C2/c", "property": "phonon spectrum", "method": {"name": "harmonic phonons by finite displacements in r²SCAN", "program": "The DFT code for the forces and phonopy 4.13 for the interpolation, with our own scripts for the force constants and sums", "known_error": "In our tests of r²SCAN on insulators without moments, the highest optical frequency at Γ, without any longitudinal shift, was typically 1.3% from the measured one (91 crystals) and the entropy at 298 K 1.2% (62), with nine in ten within about 6 and 4%, but one soft polar mode was 30% too low."}, "notes": ["The force constants are from frozen waves at 6 distinct wavevectors, on a superlattice that is at least 11 Å across.", "The LO–TO splitting is from Born charges and ε∞ found by perturbation theory with r²SCAN.", "The optical frequencies at Γ are without the shift of the longitudinal modes.", "The sums over the modes are given whether or not the crystal survives to each temperature, and leave out anharmonicity and thermal expansion.", "An instability between the calculated wavevectors could be missed, as could a weak one to a uniform strain.", "The Debye temperature is that of a Debye spectrum with the same mean frequency, and can lie far from the usual one, which rests on the sound waves.", "The dispersion's lines are in the reciprocal axes of the conventional cell, and run from Γ up to the wave that doubles the primitive cell. A point with * is interpolated, which is least sure for the lowest branches, and can make a real mode imaginary. At ζ = 0 the longitudinal modes have their shift for that direction.", "Wavevectors q are in the reciprocal axes of the conventional cell.", "The remaining notes are on the crystal's structure and ground state.", "The gap in r²SCAN is typically 20 to 30% too narrow, by our tests."], "values": {"has_imaginary_modes": false, "highest_frequency_cm-1": 2133, "optical_frequencies_at_gamma_cm-1": [52, 54, 64, 77, 82, 86, 109, 124, 124, 138, 141, 144, 151, 158, 161, 166, 177, 188, 192, 196, 203, 218, 242, 489, 491, 497, 501, 504, 505, 508, 508, 812, 812, 814, 815, 2086, 2089, 2094, 2099], "highest_longitudinal_frequency_at_gamma_cm-1": 2133, "frequencies_at_zone_boundary_cm-1": {"q = (0, 0, 1/2)": [39, 39, 50, 50, 64, 64, 78, 78, 100, 100, 116, 116, 136, 136, 151, 151, 162, 162, 167, 167, 191, 191, 202, 202, 247, 247, 491, 491, 500, 500, 505, 505, 508, 508, 811, 811, 815, 815, 2087, 2087, 2102, 2102], "q = (1, 0, 0)": [48, 50, 64, 69, 76, 79, 98, 100, 105, 112, 115, 134, 136, 138, 148, 152, 155, 163, 168, 174, 175, 180, 202, 212, 216, 236, 486, 495, 498, 499, 502, 503, 507, 509, 810, 812, 814, 814, 2093, 2097, 2102, 2106], "q = (1/2, 1/2, 0)": [49, 54, 56, 62, 65, 73, 76, 99, 108, 109, 117, 118, 124, 130, 150, 161, 161, 166, 170, 171, 189, 193, 199, 208, 218, 240, 489, 491, 498, 500, 502, 503, 507, 509, 812, 813, 814, 815, 2087, 2090, 2095, 2129], "q = (1/2, 1/2, 1/2)": [52, 58, 63, 65, 66, 74, 83, 86, 95, 100, 113, 127, 133, 147, 151, 158, 160, 162, 164, 174, 183, 192, 201, 204, 228, 229, 488, 495, 496, 499, 501, 503, 507, 508, 812, 812, 814, 814, 2087, 2094, 2098, 2121], "q = (1, 0, 1/2)": [56, 56, 69, 69, 88, 88, 91, 91, 102, 102, 128, 128, 139, 139, 144, 144, 158, 158, 171, 171, 177, 177, 207, 207, 229, 229, 490, 490, 500, 500, 502, 502, 508, 508, 811, 811, 814, 814, 2096, 2096, 2102, 2102]}, "dispersion_cm-1": {"(ζ, 0, 0)": {"ζ = 0": [0, 0, 0, 52, 55, 64, 77, 82, 86, 109, 124, 138, 141, 144, 151, 158, 161, 166, 171, 177, 192, 194, 196, 203, 218, 242, 491, 491, 497, 502, 504, 505, 508, 508, 811, 812, 814, 815, 2086, 2089, 2099, 2111], "ζ = 1/2*": [30, 49, 54, 60, 69, 73, 77, 84, 91, 107, 129, 133, 137, 143, 153, 157, 158, 160, 170, 177, 186, 189, 197, 207, 218, 239, 488, 492, 498, 500, 504, 504, 508, 508, 811, 811, 814, 815, 2088, 2090, 2101, 2111], "ζ = 1": [48, 50, 64, 69, 76, 79, 98, 100, 105, 112, 115, 134, 136, 138, 148, 152, 155, 163, 168, 174, 175, 180, 202, 212, 216, 236, 486, 495, 498, 499, 502, 503, 507, 509, 810, 812, 814, 814, 2093, 2097, 2102, 2106]}, "(0, ζ, 0)": {"ζ = 0": [0, 0, 0, 52, 54, 64, 77, 82, 86, 109, 124, 125, 138, 141, 144, 151, 161, 166, 177, 188, 192, 194, 202, 203, 218, 253, 489, 491, 497, 501, 504, 506, 508, 508, 812, 812, 814, 815, 2086, 2089, 2094, 2133], "ζ = 1/2*": [52, 55, 55, 67, 73, 76, 84, 88, 98, 105, 118, 120, 127, 135, 145, 150, 166, 168, 171, 178, 185, 192, 198, 208, 218, 241, 487, 496, 496, 499, 500, 504, 507, 509, 810, 813, 814, 815, 2088, 2089, 2099, 2126], "ζ = 1": [48, 50, 64, 69, 76, 79, 98, 100, 105, 112, 115, 134, 136, 138, 148, 152, 155, 163, 168, 174, 175, 180, 202, 212, 216, 236, 486, 495, 498, 499, 502, 503, 507, 509, 810, 812, 814, 814, 2093, 2097, 2102, 2106]}, "(0, 0, ζ)": {"ζ = 0": [0, 0, 0, 52, 59, 64, 77, 82, 86, 109, 124, 124, 138, 144, 147, 151, 158, 161, 166, 177, 189, 192, 196, 218, 242, 242, 491, 491, 497, 504, 505, 506, 508, 508, 811, 812, 814, 815, 2086, 2089, 2099, 2105], "ζ = 1/4*": [22, 27, 43, 50, 58, 73, 73, 81, 82, 108, 121, 123, 135, 139, 148, 156, 157, 162, 166, 172, 190, 191, 197, 212, 245, 245, 491, 491, 498, 503, 505, 505, 508, 509, 811, 811, 815, 815, 2086, 2089, 2100, 2104], "ζ = 1/2": [39, 39, 50, 50, 64, 64, 78, 78, 100, 100, 116, 116, 136, 136, 151, 151, 162, 162, 167, 167, 191, 191, 202, 202, 247, 247, 491, 491, 500, 500, 505, 505, 508, 508, 811, 811, 815, 815, 2087, 2087, 2102, 2102]}}, "density_of_states": {"bin_width_cm-1": 200, "percent_of_modes": [54, 8, 19, 0, 10, 0, 0, 0, 0, 0, 10]}, "mean_frequency_cm-1": 455, "mean_frequency_by_element_cm-1": {"Sr": 112, "C": 757, "N": 550, "S": 230}, "debye_temperature_of_the_mean_frequency_K": 873, "widest_gap_cm-1": 1269, "branch_groups": [{"branches": 26, "range_cm-1": [0, 253], "kinetic_energy_percent": {"S": 38, "N": 27, "Sr": 23, "C": 12}}, {"branches": 8, "range_cm-1": [486, 510], "kinetic_energy_percent": {"C": 71, "N": 23}}, {"branches": 4, "range_cm-1": [809, 816], "kinetic_energy_percent": {"S": 42, "N": 39, "C": 19}}, {"branches": 4, "range_cm-1": [2085, 2133], "kinetic_energy_percent": {"C": 61, "N": 38}}], "zero_point_energy_meV_per_atom": 84.6, "vibrational_free_energy_meV_per_atom": {"50 K": 84, "100 K": 81, "200 K": 66, "298 K": 43, "600 K": -63, "1000 K": -255}, "vibrational_entropy_J_per_K_mol_atoms": {"50 K": 3.3, "100 K": 9.5, "200 K": 19.1, "298 K": 26.0, "600 K": 40.2, "1000 K": 51.6}, "isochoric_heat_capacity_J_per_K_mol_atoms": {"50 K": 6.1, "100 K": 11.5, "200 K": 16.2, "298 K": 18.6, "600 K": 21.7, "1000 K": 23.2}, "isochoric_specific_heat_at_298_K_J_per_g_K": 0.639, "mean_on_site_force_constant_N_per_m": {"Sr": 79, "C": 755, "N": 582, "S": 228}, "rms_displacement_along_one_axis_at_298_K_Å": {"Sr": 0.118, "C": 0.127, "N": 0.142, "S": 0.166}, "rms_displacement_along_one_axis_at_0_K_Å": {"Sr": 0.047, "C": 0.067, "N": 0.074, "S": 0.069}, "rms_displacement_by_axis_at_298_K_Å": {"Sr": {"a": 0.127, "b": 0.111, "c": 0.114}, "C": {"a": 0.135, "b": 0.119, "c": 0.128}, "N": {"a": 0.161, "b": 0.128, "c": 0.135}, "S": {"a": 0.135, "b": 0.139, "c": 0.212}}}, "structure": {"cell": {"a": 10.012, "b": 6.613, "c": 8.127, "beta": 90.42}, "sites": [["Sr", "4e", 0, 0.095, 0.25], ["C", "8f", 0.1182, 0.3594, 0.8957], ["N", "8f", 0.0592, 0.2187, 0.9467], ["S", "8f", 0.2012, 0.4502, 0.3228]], "relaxed_in": "r²SCAN", "starting_structure": "a measured one from the Crystallography Open Database"}, "ground_state": {"method": "r²SCAN", "program": "dft", "energy_above_hull_meV_per_atom": 144, "magnetic_order": "none"}, "notes_on_the_results": {"notes": ["The zone's boundary is listed only where a wave doubles the cell. The softest mode there has 58% of its kinetic energy on Sr and 28% on S, and moves the atoms mostly along a. Sr moves furthest."]}, "run_times": {"this_property": ["r²SCAN single point, 23 runs (14 atoms, 4×4×4 k-mesh): 13 to 26 s each on 4 vCPUs (AMD EPYC), summing to 8.0 min.", "r²SCAN single point, 75 runs (28 atoms, 32 k-points): 10 to 21 s each on 16 vCPUs (AMD EPYC), summing to 17 min.", "r²SCAN DFPT permittivity and Born charges with their ground state (14 atoms, 45 k-points, further k-points of its own for the field's response): 9 s on 16 vCPUs (AMD EPYC).", "phonopy, phonon spectrum and thermal properties from given force constants (14 atoms): 9 s on 4 vCPUs (Intel Xeon).", "phonopy, phonon density of states from given force constants (14 atoms): 3 s on 4 vCPUs (Intel Xeon).", "phonopy, phonon dispersion from given force constants (14 atoms): 1 s on 4 vCPUs (Intel Xeon).", "Together these used 5.0 vCPU-hours."]}}